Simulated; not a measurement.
{"formula": "Cu2Al2Se3S", "space_group": "C2", "property": "point defect", "of": {"defect": "F on Se's site", "site": ["Se", "2a", 0, 0.7332, 0]}, "method": {"name": "HSE06 supercell at one k-point, with the atoms held where r²SCAN left them after a search in PBEsol, and corrected for its size", "program": "VASP 6.6.1, with our DFT code for the band gap and the permittivities, and pydefect 0.10.1 for the correction", "known_error": "Twenty donors' levels were 0.13 eV from measured ones on average, but the eight deeper than 0.1 eV were 0.3 off and the worst 1.2."}, "notes": ["Only the nearest neighbours are listed, so longer bonds may be left out.", "The remaining notes are on the crystal's structure and ground state.", "r²SCAN puts Cu's and Ag's filled d levels too high, so such a compound's gap is typically 0.6 to 1.1 eV too narrow, and can close."], "caution": "Some of these results are doubtful; see the notes after them.", "structure": {"cell": {"a": 12.183, "b": 5.52, "c": 5.516, "beta": 116.53}, "sites": [["Cu", "4c", 0.1179, 0, 0.8519], ["Al", "4c", 0.1227, 0.4793, 0.3787], ["Se", "2a", 0, 0.7332, 0], ["Se", "4c", 0.2502, 0.7341, 0.7502], ["S", "2b", 0, 0.2471, 0.5]], "relaxed_in": "r²SCAN", "starting_structure": "a calculated one from the Open Quantum Materials Database"}, "values": {"host_band_gap_eV": 2.46, "stable_charges": [1, -1], "transition_levels": [{"charges": "+1/-1", "above_valence_band_eV": 1.82, "below_conduction_band_eV": 0.64}]}, "ground_state": {"method": "r²SCAN", "program": "our DFT code", "energy_above_hull_meV_per_atom": 4, "magnetic_order": "none"}, "notes_on_the_results": {"notes": ["Charges from +1 to −1 were calculated, in a supercell of 48 atoms whose images lie 10.3 Å apart. There, at one mean-value k-point, away from Γ, VASP relaxed ten defect structures with PBEsol, and then, with r²SCAN, the best at each charge that the defect held. A relaxation stops, often at its first step in the second functional, once it is predicted to gain under 4 meV more in the first or 8 meV in the second, and that gain is counted. One that runs out of steps may have up to 50 meV left. The size correction (after Kumagai and Oba) uses a static permittivity of 8.5 to 8.9 by axis. Of two sites it is on the one that is lowest at a charge of +1, by 0.05 eV in PBEsol. Its other charges were started only there, and on another site its levels may differ.", "VASP then ran HSE06 on four of the defect's structures and on the perfect cell, with the atoms held. Those are the states that were stable in r²SCAN or might become so, and the hybrid hasn't tested any other charge. The valence-band top is the perfect cell's highest level, moved by r²SCAN's step from its k-point to the true top, and the gap of 2.5 eV is HSE06's by our DFT code.", "As the Fermi level rises through the gap, the defect's charge goes from +1 to −1. (+1/−1) lies 1.82 eV above the valence-band top and 0.64 eV below the conduction-band bottom. It takes more than one electron at once (negative U), and there the charge 0 lies 0.26 eV higher.", "Counting from the valence-band top, the study from r²SCAN's energies, in the same gap, has (+1/−1) at 1.86 eV.", "At a charge of +1, it has 2 Al at 1.86 Å, where Se had 2 Al at 2.40 Å and 2 Cu at 2.44 Å (of which 2 Cu are now 3.70 Å away), and lies 1.0 Å off the site. At a charge of −1, it has 1 Al at 1.73 Å and 1 Cu at 2.19 Å, where Se had 2 Al at 2.40 Å and 2 Cu at 2.44 Å (of which 1 Cu is now 3.46 Å away and 1 Al is now 3.14 Å away), and lies 1.2 Å off the site, and one Al atom has moved 0.7 Å towards the defect's site.", "HSE06 often makes so wide a gap too narrow, by a few tenths of an eV or, in the widest, by over 2 eV, so levels may lie further from one edge or both than is given, and one just inside the true gap may be missed."]}, "run_times": {"this_property": ["Our DFT code, r²SCAN single point (8 atoms, 60 k-points): 9 s on 4 vCPUs (Intel Xeon).", "Our DFT code, HSE06 single point with band energies (8 atoms, 60 k-points, bands at 2 k-points): 64 s on 16 vCPUs (AMD EPYC).", "Our DFT code, r²SCAN single point with band energies (8 atoms, 135 k-points, bands at 4 k-points): 18 s on 4 vCPUs (Intel Xeon 6975P-C).", "Our DFT code, r²SCAN DFPT Γ-point phonons, permittivity and Born charges with their ground state (8 atoms, 96 k-points, further k-points of its own for the field's response): 1.9 min on 4 vCPUs (AMD EPYC 9R45).", "pydefect, finite-size charge corrections, 14 runs: 2 to 3 s each on 4 vCPUs (AMD EPYC), summing to 29 s.", "Its runs, timed or not, include those on the perfect crystal, and the semilocal search for the defect's structures."]}}